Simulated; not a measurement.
{"formula": "Sc6CP2", "space_group": "P2_1/c", "property": "electric field gradients and quadrupole couplings", "method": {"name": "r²SCAN", "program": "dft", "known_error": "In our tests on 74 crystals, none a known magnet or with a U, 83 quadrupole couplings lay typically 10% from the measured ones, but small ones can be far off, and in four salts with nearly degenerate d orbitals Fe's Mössbauer splittings were mostly 1.6 to 3 times too large."}, "notes": ["The gradients are for atoms at rest. Vzz is the tensor's principal value of largest size. A coupling is the size of eQVzz/h, for the isotope's tabulated quadrupole moment Q (Stone, IAEA, INDC(NDS)-0833, 2021). A site's number counts its element's sites in the structure's order.", "The gradients are those of the magnetic state, whose order, uneven filling of the orbitals or slight distortion can give a site a gradient or an asymmetry that the structure's symmetry forbids. Where it makes a site's atoms differ, the largest is given. An NQR line leaves out the hyperfine field of that order, which would split it."], "caution": "Some of these results are doubtful; see the notes after them.", "structure": {"cell": {"a": 5.788, "b": 6.826, "c": 10.107, "beta": 122.73}, "sites": [["Sc", "4e", 0.118, 0.0332, 0.2496], ["Sc", "4e", 0.2011, 0.6965, 0.0552], ["Sc", "4e", 0.3786, 0.1693, 0.0543], ["C", "2a", 0, 0, 0], ["P", "4e", 0.3148, 0.1167, 0.7528]], "relaxed_in": "r²SCAN", "starting_structure": "a calculated one from the Alexandria database"}, "values": {"sites": {"Sc1": {"Vzz_1e21_V_per_m2": 3.88, "asymmetry": 0.72, "Vzz_axis": "at 89° to its shortest bond (to C)", "isotope": "45Sc", "quadrupole_coupling_size_MHz": 20.6, "highest_NQR_line_MHz": 4.18}, "Sc2": {"Vzz_1e21_V_per_m2": -3.95, "asymmetry": 0.4, "Vzz_axis": "towards a neighbouring C", "isotope": "45Sc", "quadrupole_coupling_size_MHz": 21.0, "highest_NQR_line_MHz": 4.43}, "Sc3": {"Vzz_1e21_V_per_m2": -3.53, "asymmetry": 0.26, "Vzz_axis": "towards a neighbouring C", "isotope": "45Sc", "quadrupole_coupling_size_MHz": 18.8, "highest_NQR_line_MHz": 4.0}, "C": {"Vzz_1e21_V_per_m2": -0.51, "asymmetry": 0.62}, "P": {"Vzz_1e21_V_per_m2": -2.48, "asymmetry": 0.3}}}, "ground_state": {"method": "r²SCAN", "program": "dft", "energy_above_hull_meV_per_atom": 0, "magnetic_order": "ferromagnetic", "kind_of_order_is_decided_in_this_method": false}, "notes_on_the_results": {"notes": ["At C and P, a coarser mesh of k-points may change the gradient by up to a quarter, or by 0.04 × 10²¹ V/m² where it is small.", "The remaining notes are on the crystal's structure and ground state.", "DFT often gives a metal weak moments that the real one lacks, so this one's may not be real."]}, "run_times": {"this_property": ["r²SCAN single point with electric field gradients, 2 runs (18 atoms, spin-polarised): 66 s (280 k-points) and 2.3 min (550 k-points) on 16 vCPUs (AMD EPYC)."]}}